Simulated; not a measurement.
{"material": "amorphous As₁₃Ge₁₃Se₇₄", "family": "infrared chalcogenide glasses", "design": {"base": "Se", "second": "As", "second_percent": 13, "third": "Ge", "third_percent": 13, "fourth": null, "fourth_percent": 0}, "nominal_atomic_percent": {"As": 13.0, "Ge": 13.0, "Se": 74.0}, "method": "One cell of this glass, which learned potentials quenched from the melt and DFT then relaxed. One cell's values scatter about the glass's. The melts were cooled under a load, which was chosen to bring six trial glasses near their measured densities. So fast a quench leaves more disorder than a real glass has, and the composition may really crystallise or unmix. VASP then calculated the cells in r²SCAN+rVV10 at one k-point, without spin. A cell counts as relaxed if no force is over 0.15 eV/Å. A learned potential proposes how the ions follow a strain or a field, and directions in which it slides are pinned. That can leave one cell's modulus a fifth too high. The moduli are Voigt's averages, an upper bound. Neighbours are counted within 0.4 Å of the sum of their covalent radii but not across four-membered rings, and their means are over the atoms. The mean bond length averages each kind of bond's median. The formation energy is from the elements' crystals and molecules, whose runs had their own cutoff and k-meshes, with no correction. The electrons' responses are plain r²SCAN's. The spectrum is of independent electrons on a finer mesh, with the empty bands raised by HSE06's shift. Tauc's line is fitted where α is 100,000 to 400,000 per cm. The index is at 1550 nm, from that spectrum alone. The index leaves out the defects' absorption, below the Tauc gap or under 0.25 eV in r²SCAN. A nearly gapless cell's index can be a fifth from the others'.", "check_against_measurements": {"summary": "Against measurements on chalcogenide films and glasses, this method's mean error, and its root-mean-square error in a change, were: density 3% low and 4% (32 cases, and 1 with no value); Young's modulus 14% low and 20% (32 cases); index 7% high and 11% (18 cases); dielectric constant κ 4% high and 24% (8 cases, and 2 with no value); Tauc gap 22% low and 29% (27 cases). Over amorphous materials of all sorts, they were 1% high and 2% for 50 bond lengths, and 1% high and 13% for 53 coordination numbers. Between like materials the Tauc gap did no better than predicting no change. There were too few cases to judge dielectric constant κ. No formation energy or thermal conductivity was compared.", "properties": {"density": {"bar": "met", "least_change_taken_as_resolved": "10%"}, "Young's modulus": {"bar": "missed, with an error in a change of 20%, against a bar of 13% and 44% for predicting no change", "least_change_taken_as_resolved": "22%"}, "refractive index": {"bar": "missed, with an error in a change of 11%, against a bar of 3.5% and 22% for predicting no change", "least_change_taken_as_resolved": "13%"}, "mean bond length": {"bar": "missed, with an error in a change of 2.7% among films, against a bar of 2% and 22% for predicting no change", "least_change_taken_as_resolved": "4%"}, "mean coordination number": {"bar": "missed, with an error in a change of 13% (15% among films), against a bar of 10% and 69% for predicting no change", "least_change_taken_as_resolved": "17%"}}, "failed": {"Tauc gap, between like materials": "an error in a change of 29%, against a bar of 9% and 24% for predicting no change"}}, "atoms_in_the_cell": {"As": 12, "Ge": 13, "Se": 72}, "density_g_per_cm3": 4.125, "youngs_modulus_gpa": 10.353, "mean_coordination": 2.392, "mean_bond_length_angstrom": 2.389, "formation_energy_ev_per_atom": -0.077, "bulk_modulus_gpa": 10.354, "shear_modulus_gpa": 3.882, "failures": [], "structure_from_the_learned_potential": {"cubic_cell_side_angstrom": 14.5, "positions_angstrom": {"As": [[9.185, 1.018, 9.98], [1.644, 0.738, 0.993], [10.033, 1.241, 7.609], [3.671, 9.254, 5.223], [0.69, 6.288, 8.998], [8.518, 12.009, 5.19], [8.388, 8.094, 10.875], [13.157, 0.54, 8.777], [1.615, 2.89, 12.069], [1.024, 11.198, 10.095], [7.747, 13.917, 0.06], [0.779, 11.828, 14.309]], "Ge": [[4.158, 2.514, 5.924], [13.768, 13.345, 11.734], [5.999, 0.072, 5.303], [0.994, 10.765, 3.527], [7.993, 4.517, 11.712], [3.009, 3.427, 2.527], [6.888, 7.671, 5.525], [13.837, 2.906, 2.53], [11.485, 4.562, 3.583], [10.128, 11.949, 0.987], [5.638, 3.554, 14.286], [0.563, 6.439, 12.476], [6.224, 10.823, 11.318]], "Se": [[3.949, 7.145, 4.106], [7.22, 9.137, 12.671], [4.005, 10.127, 14.245], [7.768, 11.662, 0.897], [10.126, 8.824, 6.085], [9.993, 11.002, 6.903], [12.297, 0.539, 11.034], [1.684, 12.005, 6.725], [8.551, 7.481, 7.21], [6.991, 1.899, 9.397], [4.017, 11.221, 12.163], [4.434, 1.547, 13.723], [10.416, 9.461, 10.702], [0.122, 8.972, 4.868], [9.45, 6.341, 12.186], [14.356, 0.614, 2.658], [11.723, 3.367, 1.538], [13.114, 6.187, 7.748], [1.436, 13.509, 10.803], [3.729, 1.867, 11.499], [11.179, 10.26, 14.223], [8.866, 13.124, 9.957], [6.352, 2.425, 5.042], [1.055, 4.077, 1.328], [0.718, 2.795, 9.78], [10.178, 14.094, 14.471], [2.494, 5.134, 11.981], [1.883, 7.957, 7.728], [14.286, 11.452, 8.058], [5.787, 5.033, 12.424], [13.368, 11.069, 11.191], [0.618, 12.759, 4.802], [11.409, 6.911, 3.261], [11.222, 11.926, 3.105], [4.0, 3.451, 8.104], [13.689, 13.644, 14.07], [6.945, 13.103, 11.386], [7.911, 7.233, 3.401], [6.192, 10.345, 8.992], [13.41, 3.751, 4.704], [7.1, 0.667, 2.073], [11.423, 13.787, 7.6], [3.332, 10.473, 3.188], [12.435, 4.347, 10.927], [0.06, 7.896, 10.675], [13.069, 5.256, 13.034], [6.025, 9.881, 5.362], [11.596, 6.078, 9.559], [4.731, 4.82, 1.607], [7.488, 13.483, 6.814], [8.01, 4.017, 9.358], [10.272, 11.218, 12.196], [6.105, 13.355, 3.284], [3.202, 8.271, 9.703], [3.548, 1.157, 2.421], [2.481, 12.994, 1.04], [10.0, 13.61, 4.169], [5.444, 8.115, 9.129], [13.306, 7.136, 1.941], [14.128, 10.675, 1.599], [2.462, 1.722, 8.679], [8.806, 2.563, 12.845], [7.939, 3.196, 0.445], [11.991, 2.573, 8.192], [1.099, 7.871, 14.295], [7.903, 4.923, 3.493], [3.783, 0.172, 6.164], [3.471, 7.884, 14.038], [2.553, 3.863, 4.813], [5.083, 6.164, 5.9], [0.605, 7.165, 3.477], [9.595, 4.119, 4.941]]}}, "structure_relaxed_by_dft": {"cubic_cell_side_angstrom": 14.472, "positions_angstrom": {"As": [[9.129, 1.007, 9.966], [1.588, 0.678, 1.007], [9.997, 1.262, 7.6], [3.709, 9.271, 5.269], [0.801, 6.391, 8.954], [8.58, 11.983, 5.159], [8.377, 8.073, 10.805], [13.113, 0.572, 8.738], [1.513, 2.903, 12.013], [0.984, 11.218, 10.073], [7.746, 13.682, 0.164], [0.641, 11.747, 14.33]], "Ge": [[4.124, 2.494, 5.892], [13.631, 13.313, 11.746], [5.992, 0.049, 5.307], [0.908, 10.824, 3.619], [7.962, 4.476, 11.632], [3.013, 3.368, 2.475], [6.91, 7.648, 5.442], [13.791, 2.906, 2.487], [11.393, 4.549, 3.51], [10.361, 11.917, 1.071], [5.63, 3.545, 14.236], [0.563, 6.467, 12.508], [6.221, 10.808, 11.236]], "Se": [[3.821, 7.123, 4.194], [7.201, 9.121, 12.598], [4.086, 10.124, 14.183], [8.024, 11.522, 1.213], [10.158, 8.818, 5.982], [9.995, 10.95, 6.902], [12.211, 0.554, 11.008], [1.621, 12.015, 6.773], [8.589, 7.447, 7.108], [6.905, 1.855, 9.355], [4.031, 11.234, 12.11], [4.411, 1.549, 13.661], [10.422, 9.451, 10.705], [14.407, 9.069, 4.944], [9.434, 6.306, 12.089], [14.272, 0.618, 2.668], [11.674, 3.332, 1.482], [13.153, 6.114, 7.755], [1.363, 13.496, 10.893], [3.676, 1.922, 11.465], [11.328, 10.204, 14.224], [8.884, 13.066, 9.932], [6.311, 2.397, 4.986], [1.07, 3.992, 1.241], [0.691, 2.86, 9.679], [10.166, 13.995, 14.395], [2.442, 5.12, 11.969], [1.877, 8.133, 7.683], [14.156, 11.531, 8.087], [5.771, 5.027, 12.378], [13.312, 11.019, 11.178], [0.617, 12.861, 4.855], [11.279, 6.894, 3.076], [11.513, 12.107, 3.159], [3.964, 3.446, 8.076], [13.574, 13.599, 14.093], [6.956, 13.077, 11.355], [7.917, 7.201, 3.33], [6.278, 10.329, 8.906], [13.364, 3.824, 4.627], [7.082, 0.606, 2.084], [11.401, 13.778, 7.562], [3.236, 10.474, 3.241], [12.451, 4.318, 10.982], [0.071, 7.901, 10.683], [13.051, 5.28, 13.083], [6.08, 9.873, 5.214], [11.67, 6.083, 9.575], [4.722, 4.805, 1.601], [7.55, 13.482, 6.777], [7.931, 3.966, 9.272], [10.242, 11.151, 12.256], [6.033, 13.294, 3.281], [3.287, 8.294, 9.631], [3.524, 1.084, 2.413], [2.383, 12.885, 1.083], [10.027, 13.626, 4.149], [5.516, 8.096, 9.063], [13.319, 7.035, 1.967], [14.03, 10.572, 1.679], [2.447, 1.707, 8.654], [8.753, 2.525, 12.765], [7.922, 3.197, 0.412], [11.94, 2.611, 8.192], [1.193, 7.866, 14.341], [7.856, 4.875, 3.434], [3.79, 0.15, 6.219], [3.538, 7.874, 13.948], [2.521, 3.826, 4.754], [5.103, 6.165, 5.9], [0.49, 7.195, 3.67], [9.534, 4.064, 4.885]]}}, "run_times": ["melt and quench on a learned NEP in LAMMPS, and an anneal on PET-MAD-S 1.6, 6 runs (97 to 103 atoms): 1,355 to 1,510 s each on 4 vCPUs (AMD EPYC).", "r²SCAN+rVV10 relaxation in VASP, 6 runs (97 to 103 atoms): 477 to 3,151 s each on 16 vCPUs (AMD EPYC, Intel Xeon).", "r²SCAN response to a field in VASP, 4 runs (97 to 103 atoms): 1,748 to 3,655 s each on 16 vCPUs (AMD EPYC).", "r²SCAN+rVV10 force constants in VASP, 4 runs (97 to 103 atoms): 360 to 861 s each on 16 vCPUs (AMD EPYC, Intel Xeon).", "r²SCAN+rVV10 elastic constants in VASP, 6 runs (97 to 103 atoms): 619 to 3,198 s each on 16 vCPUs (AMD EPYC, Intel Xeon).", "HSE06 levels in VASP, 4 runs (97 to 103 atoms): 188 to 339 s each on 16 vCPUs (AMD EPYC).", "r²SCAN optical spectrum in VASP, 4 runs (97 to 103 atoms): 349 to 717 s each on 16 vCPUs (AMD EPYC, Intel Xeon)."]}